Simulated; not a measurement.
{"formula": "NiFe2(PO4)3", "space_group": "R-3c", "property": "magnetic ground state among collinear orders", "method": {"name": "r²SCAN+U (U = 2.4 eV on Ni and 2.5 eV on Fe)", "program": "dft", "known_error": "On oxides and halides with a U in our tests, it told rightly whether a magnet has a net moment or is an antiferromagnet in 158 of 184, missed measured ordered moments by 0.3 μB on average, and gave an order to 10 of 11 that really have none. Its competing phases and elements may have used any of our builds. Put on one zero, their energies agreed within 0.13 meV per atom in nine of ten, but about one magnetic run in fifty ended in another state."}, "notes": ["The moments are spins alone, and a site's is that within a sphere whose radius is about 0.4 of its atom's shortest bond.", "A label such as O1 counts that element's sites, in the structure's order.", "The polarisation is averaged over about 0.1 eV.", "Moments that are too large can reverse the polarisation's sign, as they do in iron."], "caution": "Some of these results are doubtful; see the notes after them.", "structure": {"cell": {"a": 8.539, "c": 20.383}, "sites": [["Ni", "6b", 0, 0, 0], ["Fe", "12c", 0, 0, 0.144], ["P", "18e", 0.2966, 0, 0.25], ["O", "36f", 0.0092, 0.2014, 0.3116], ["O", "36f", 0.0148, 0.1802, 0.926]], "relaxed_in": "r²SCAN+U (U = 2.4 eV on Ni and 2.5 eV on Fe)", "starting_structure": "a calculated one from the Materials Project"}, "values": {"magnetic_order": "ferromagnetic", "kind_of_order_is_decided_in_this_method": true, "net_moment_μB_per_formula_unit": 11.4, "magnetisation_T": 0.62, "site_moments_μB": {"Ni": 1.75, "Fe": 3.92, "O1": 0.05, "O2": 0.08}, "spin_polarisation_at_fermi_level_percent": 45, "list_of_orders": [{"order": "parallel spins", "energy_meV_per_magnetic_atom": 0}, {"order": "spins opposed in none of the Fe–Ni pairs at 2.93 Å, none of the Fe–Fe pairs at 4.32 Å and 2/3 of the Fe–Ni pairs at 4.95 Å", "energy_meV_per_magnetic_atom": 10.5}, {"order": "spins opposed in none of the Fe–Ni pairs at 2.93 Å, all of the Fe–Fe pairs at 4.32 Å and 1/3 of the Fe–Ni pairs at 4.95 Å", "energy_meV_per_magnetic_atom": 12.9}, {"order": "Fe opposed to Ni (spins opposed in all of the Fe–Ni pairs at 2.93 Å, none of the Fe–Fe pairs at 4.32 Å and all of the Fe–Ni pairs at 4.95 Å)", "energy_meV_per_magnetic_atom": 17.3}]}, "ground_state": {"method": "r²SCAN+U", "program": "dft", "energy_above_hull_meV_per_atom": 67}, "notes_on_the_results": {"notes": ["By their coarse meshes of k-points, the list's energies can be several meV off.", "This is the lowest state found from 17 collinear starts. The list's distances and energies, per Ni or Fe atom, are from rougher runs with fewer k-points, on the structure relaxed from parallel spins. The list leaves out further states, from +15.0 up.", "The electrons with a U may settle in several states, and this is the lowest that a search found in this cell.", "The ground state's Fermi level lies about 0.2 eV below a gap of about 2.4 eV, with 2 holes between them for every 36 atoms. It isn't a half-metal: the minority spin has a gap of 2.47 eV, but the Fermi level lies 0.14 eV below it.", "The crystal comes out as a metal with its U, which suits insulators: a U favours moments, and an order of charges or orbitals that would open a gap can be missed."]}}